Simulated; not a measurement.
{"formula": "Sr2Ca5Sn3N2", "space_group": "Cmmm", "property": "Bader charges", "method": {"name": "r²SCAN, with Bader's analysis of the density", "program": "our DFT code", "known_error": "In our tests on over 100 crystals, our DFT code's and VASP's mean charges of an element differed by 0.01 e in the median, and by about 0.3 e at most, in perchlorates, where our DFT code's match a calculation with all the electrons."}, "notes": ["Sites are numbered by element in the order of the structure's list, and are given only where an element's atoms differ by 0.05 e or more.", "A Bader charge is not an oxidation state: in a salt it's usually smaller, and in an alloy it also counts how the atoms share the space.", "Our own script averages the atoms' charges, and gives any maximum of the density on a bond between two like atoms of a non-metal or metalloid to those atoms.", "Electrons between the atoms, as in an electride, count as an atom's unless the density has a maximum there.", "The values leave out spin–orbit coupling."], "values": {"mean_charges_e": {"Sr": 1.3, "Ca": 1.36, "Sn": -1.76, "N": -2.07}, "charges_of_unlike_sites_e": {"Sn1": -2.54, "Sn2": -1.37}, "mean_basin_volumes_Å3": {"Sr": 20.2, "Ca": 15.2, "Sn": 49.4, "N": 21.3}}, "structure": {"cell": {"a": 4.863, "b": 25.144, "c": 5.018}, "sites": [["Sr", "4i", 0, 0.1955, 0], ["Ca", "2a", 0, 0, 0], ["Ca", "4i", 0, 0.4072, 0], ["Ca", "4j", 0, 0.0897, 0.5], ["Sn", "2c", 0.5, 0, 0.5], ["Sn", "4j", 0, 0.2909, 0.5], ["N", "4i", 0, 0.0981, 0]], "relaxed_in": "r²SCAN", "starting_structure": "a calculated one from the Open Quantum Materials Database"}, "ground_state": {"method": "r²SCAN", "program": "our DFT code", "energy_above_hull_meV_per_atom": 6, "magnetic_order": "none"}, "run_times": {"this_property": ["Our DFT code, r²SCAN single point with Bader charges (12 atoms, 280 k-points): 38 s on 4 vCPUs (AMD EPYC)."]}}